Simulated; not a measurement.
{"series": "Guests as interstitials at the Σ3 (111)[1-10] symmetric tilt boundary of IrAl (CsCl type)", "what_changes": "the guest", "about": "These values are gathered from the members' own records, and the series may have further members that aren't given here. A pair of members is compared in the methods that have both. The methods disagree on it if two put it in opposite orders, each by more than any stated margin, and it's otherwise too close to tell if one is within that margin. Signs are counted likewise. A percentage is null where the mean size is within the margin. Agreement between methods doesn't show that they're right.", "quantities": [{"quantity": "segregation energy, in eV: the guest's lowest form at the boundary less its lowest in the bulk, so negative where it's bound", "methods_and_checks": [{"for": ["H as an interstitial"], "about": "r²SCAN relaxations, from a learned potential's search, with the other methods as single points on those structures, scaled to their own lattices. They're at 0 K, with one guest in a small periodic cell. A guest is kept to its named sort of site, in the bulk too, though it may prefer another. In our tests on 6 cases in conducting compounds, twice the area moved the lowest segregation energy by 0.03 eV on average (3% of the mean size, and at most 0.05 eV), and the change in the work of separation by 0.02 eV on average (2% of the mean size, and at most 0.03 eV). Harder searches on other potentials found a form over 0.05 eV lower, in the bulk or at the boundary, in 1 of 20 random cases, and on the faces in 1 of 20. The wider cells were of NiAl, RuAl and TiN, the searches were in those, ZrN and TaN, and neither had a silicide or an antisite. An added guest in a conducting compound has many forms. Too few measurements could be compared to pass or fail our segregation energies in conducting compounds. Against the only one, a loosely measured free energy in NiAl, r²SCAN bound the guest too strongly, by 438% of the measured size."}, {"for": ["N as an interstitial", "O as an interstitial", "F as an interstitial"], "about": "r²SCAN relaxations, from a learned potential's search, with the other methods as single points on those structures, scaled to their own lattices. They're at 0 K, with one guest in a small periodic cell. A guest is kept to its named sort of site, in the bulk too, though it may prefer another. In our tests on 6 cases in conducting compounds, twice the area moved the lowest segregation energy by 0.03 eV on average (3% of the mean size, and at most 0.05 eV), and the change in the work of separation by 0.02 eV on average (2% of the mean size, and at most 0.03 eV). Harder searches on other potentials found a form over 0.05 eV lower, in the bulk or at the boundary, in 1 of 20 random cases, and on the faces in 1 of 20. The wider cells were of NiAl, RuAl and TiN, the searches were in those, ZrN and TaN, and neither had a silicide or an antisite. An added guest in a conducting compound has many forms. The perfect crystal's energy, from which a segregation energy counts, is corrected to a cell of 432 sites, by r²SCAN's change there, in every method. Too few measurements could be compared to pass or fail our segregation energies in conducting compounds. Against the only one, a loosely measured free energy in NiAl, r²SCAN bound the guest too strongly, by 438% of the measured size."}], "members": [{"member": "H as an interstitial", "r²SCAN": -1.62, "PBEsol": -1.52, "RPBE": -1.42}, {"member": "N as an interstitial", "r²SCAN": -2.29, "PBEsol": -2.12, "RPBE": -1.99}, {"member": "O as an interstitial", "r²SCAN": -2.46, "PBEsol": -2.13, "RPBE": -2.19}, {"member": "F as an interstitial", "r²SCAN": -3.79, "PBEsol": -3.47, "RPBE": -3.5}], "agreement": {"margin": 0.05, "all methods": {"on_each_member's_sign": {"agree": 4, "disagree": 0}, "on_each_pair's_order": {"agree": 5, "disagree": 0, "too_close_to_tell": 1}}, "PBEsol against r²SCAN": {"on_each_member's_sign": {"agree": 4, "disagree": 0}, "on_each_pair's_order": {"agree": 5, "disagree": 0, "too_close_to_tell": 1}, "mean_difference": 0.23, "mean_absolute_difference_as_percent_of_the_mean_size": 9.1, "mean_absolute_difference_in_changes_between_members_as_percent_of_their_mean_size": 12.6}, "RPBE against r²SCAN": {"on_each_member's_sign": {"agree": 4, "disagree": 0}, "on_each_pair's_order": {"agree": 6, "disagree": 0}, "mean_difference": 0.265, "mean_absolute_difference_as_percent_of_the_mean_size": 10.4, "mean_absolute_difference_in_changes_between_members_as_percent_of_their_mean_size": 4.8}}}, {"quantity": "change in the ideal work of separation, in eV for each guest, when the boundary is parted into two free faces, with the guest in its lowest form on or just under either face", "methods_and_checks": ["r²SCAN relaxations, from a learned potential's search, with the other methods as single points on those structures, scaled to their own lattices. They're at 0 K, with one guest in a small periodic cell. A guest is kept to its named sort of site, in the bulk too, though it may prefer another. In our tests on 6 cases in conducting compounds, twice the area moved the lowest segregation energy by 0.03 eV on average (3% of the mean size, and at most 0.05 eV), and the change in the work of separation by 0.02 eV on average (2% of the mean size, and at most 0.03 eV). Harder searches on other potentials found a form over 0.05 eV lower, in the bulk or at the boundary, in 1 of 20 random cases, and on the faces in 1 of 20. The wider cells were of NiAl, RuAl and TiN, the searches were in those, ZrN and TaN, and neither had a silicide or an antisite. An added guest in a conducting compound has many forms. Too few measurements could be compared to pass or fail our changes to cohesion in conducting compounds. r²SCAN had the right sign for 0 of 2 guests that mechanical tests find to strengthen NiAl's boundaries, or for 2 of 2 with the guest left where the cut finds it. No other compound was checked."], "members": [{"member": "H as an interstitial", "note": "So its faces are metastable, and the value of a guest that disturbs them is unsure by up to about 0.3 eV.", "r²SCAN": -1.04, "PBEsol": -0.92, "RPBE": -0.95}, {"member": "N as an interstitial", "note": "So its faces are metastable, and the value of a guest that disturbs them is unsure by up to about 0.3 eV.", "r²SCAN": -0.39, "PBEsol": -0.46, "RPBE": -0.44}, {"member": "O as an interstitial", "note": "Relaxed again without the guest, the host of the form that the cut leaves ends in another form, 0.33 eV below the clean parted cell in r²SCAN. The guest's energies there count from that host. If it takes that form only once the guest has gone, they're too high by as much. In r²SCAN, on the faces, the cell without the guest is magnetic, which may be an artefact. So its faces are metastable, and the value of a guest that disturbs them is unsure by up to about 0.3 eV.", "r²SCAN": -1.05, "PBEsol": -1.01, "RPBE": -1.06}, {"member": "F as an interstitial", "note": "Relaxed again without the guest, the host of the lowest form on the faces ends in another form, 0.33 eV below the clean parted cell in r²SCAN. The guest's energies there count from that host. If it takes that form only once the guest has gone, they're too high by as much. In r²SCAN, on the faces, the cell without the guest is magnetic, which may be an artefact. So its faces are metastable, and the value of a guest that disturbs them is unsure by up to about 0.3 eV.", "r²SCAN": -2.07, "PBEsol": -2.2, "RPBE": -2.23}], "agreement": {"margin": 0.05, "all methods": {"on_each_member's_sign": {"agree": 4, "disagree": 0}, "on_each_pair's_order": {"agree": 5, "disagree": 0, "too_close_to_tell": 1}}, "PBEsol against r²SCAN": {"on_each_member's_sign": {"agree": 4, "disagree": 0}, "on_each_pair's_order": {"agree": 5, "disagree": 0, "too_close_to_tell": 1}, "mean_difference": -0.01, "mean_absolute_difference_as_percent_of_the_mean_size": 7.9, "mean_absolute_difference_in_changes_between_members_as_percent_of_their_mean_size": 17.0}, "RPBE against r²SCAN": {"on_each_member's_sign": {"agree": 4, "disagree": 0}, "on_each_pair's_order": {"agree": 5, "disagree": 0, "too_close_to_tell": 1}, "mean_difference": -0.0325, "mean_absolute_difference_as_percent_of_the_mean_size": 6.8, "mean_absolute_difference_in_changes_between_members_as_percent_of_their_mean_size": 15.6}}}]}